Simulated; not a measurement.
{"material": "amorphous Si₀.₆La₀.₄O₁.₈ on 4H-SiC", "family": "amorphous insulators on GaN and silicon carbide", "design": {"channel": "4H-SiC", "host": "Si", "guest": "La", "share": 0.4, "nitrogen": 0}, "what": "one cell of amorphous Si₀.₆La₀.₄O₁.₈", "formula": "La16O72Si24", "method": "Quenched from the melt with the learned potential PET-MAD, which also gave the vibrations, and relaxed with its cell in r²SCAN (our DFT code). The gap with vibrations is from one snapshot, so its difference from the gap at rest is noisy. A gap is at Γ. It passes over one filled level for every 20 anions, and up to as many empty ones that are spread over fewer than ten atoms. The optical permittivity is from r²SCAN in VASP.", "check_against_measurements": {"summary": "Barriers for holes were compared with 18 photoemission values from three groups, mostly of simple oxides on GaN. A change of insulator within one group's values was 0.63 eV off, against 1.03 eV for predicting no change, but among the metal oxides alone it was hardly better than predicting no change. Barriers for electrons failed the same check (1.6 eV off, no better than no change), and oxynitrides, the interface's own dipole and the other properties are unchecked.", "properties": {"barrier for holes": {"bar": "missed, with an error in a change of 0.63 eV, where 0.5 was allowed and predicting no change gives 1.03", "least_change_taken_as_resolved": "0.65 eV"}}, "failed": {"barrier for electrons": "an error in a change of 1.63 eV, against a bar of 0.50 and 1.60 for predicting no change"}}, "known_limit": "Against 12 measured cases on GaN and SiC, ten of this method's conduction edges were within about 0.8 eV, as often high as low. MgO's was about 3 eV too low, and that of an oxide of Al and Ti 1.5 eV too high. So a change in the barrier for electrons between insulators was no better than predicting none.", "caveats": ["By our own rule, a cell is partly crystallised if its cations' strongest Bragg peak is over half a perfect crystal's. Glassy ones have 0.15 to 0.4 of it, and some lie between.", "The hybrid's gaps of these glasses can miss those of real films by about 2 eV either way. Silica's is 9.9 eV against a measured 8.9 (Afanas'ev and Stesmans, 2000), and MgO's barriers on GaN are 2.3 eV for holes and 0.1 for electrons, against a measured 1.2 and 2.8 (Supardan and colleagues, 2019)."], "quench_ps": 13.8, "partly_crystallised": false, "density_g_cm3": 4.139, "optical_permittivity_zz": 2.949, "gap_ev": {"r2scan": 4.803, "hse06": 5.805, "dielectric_dependent_pbe0": 7.414, "dielectric_dependent_pbe0_with_vibrations": 7.343}, "cations": {"La": {"anions_around": 7.25, "median_bond_angstrom": 2.531}, "Si": {"anions_around": 4.0, "median_bond_angstrom": 1.627}}, "largest_force_left_ev_angstrom": 0.058, "structure_from_learned_potential": {"lattice_angstrom": [[11.751, 0.0, 0.0], [0.0, 11.751, 0.0], [0.0, 0.0, 11.751]], "sites_fractional": [["O", 0.5329, 0.5138, 0.7283], ["O", 0.975, 0.3365, 0.8285], ["O", 0.5604, 0.3935, 0.3628], ["Si", 0.6587, 0.4452, 0.4469], ["O", 0.3351, 0.3345, 0.0098], ["Si", 0.1194, 0.2023, 0.1643], ["Si", 0.3447, 0.6531, 0.5254], ["O", 0.0607, 0.6823, 0.3331], ["Si", 0.9642, 0.7386, 0.0111], ["O", 0.5823, 0.0559, 0.7004], ["O", 0.3796, 0.6696, 0.6612], ["O", 0.7676, 0.4912, 0.7001], ["O", 0.6378, 0.3445, 0.812], ["O", 0.8137, 0.1693, 0.7736], ["O", 0.6419, 0.5814, 0.4756], ["Si", 0.171, 0.7405, 0.3901], ["La", 0.1786, 0.0568, 0.7704], ["Si", 0.9179, 0.2191, 0.8596], ["O", 0.6512, 0.5986, 0.9404], ["Si", 0.2122, 0.3253, 0.9505], ["O", 0.2771, 0.7228, 0.3038], ["La", 0.6611, 0.17, 0.921], ["La", 0.4115, 0.3457, 0.4968], ["Si", 0.3947, 0.7958, 0.332], ["O", 0.081, 0.1907, 0.6522], ["O", 0.6592, 0.7541, 0.6383], ["O", 0.2495, 0.167, 0.1939], ["O", 0.3131, 0.4577, 0.6807], ["La", 0.6962, 0.2961, 0.2413], ["O", 0.1164, 0.2733, 0.0432], ["O", 0.3632, 0.0263, 0.6978], ["O", 0.526, 0.776, 0.0535], ["La", 0.1277, 0.3827, 0.7022], ["O", 0.4421, 0.1602, 0.3825], ["O", 0.7731, 0.4067, 0.3857], ["O", 0.3675, 0.9253, 0.309], ["Si", 0.8507, 0.0321, 0.7928], ["O", 0.1314, 0.5239, 0.1658], ["La", 0.5156, 0.439, 0.9595], ["O", 0.1594, 0.4489, 0.9199], ["O", 0.147, 0.8755, 0.4106], ["La", 0.7387, 0.7813, 0.8364], ["O", 0.8372, 0.9347, 0.7012], ["O", 0.8783, 0.6733, 0.762], ["O", 0.3744, 0.5705, 0.8705], ["Si", 0.7099, 0.6922, 0.524], ["Si", 0.1042, 0.3372, 0.3825], ["La", 0.2565, 0.6103, 0.0392], ["La", 0.9178, 0.0046, 0.064], ["O", 0.5812, 0.9875, 0.0305], ["O", 0.7776, 0.9915, 0.9029], ["O", 0.9496, 0.8317, 0.9096], ["Si", 0.0054, 0.1705, 0.5394], ["O", 0.5591, 0.2681, 0.0694], ["Si", 0.6588, 0.0011, 0.1521], ["Si", 0.8726, 0.5743, 0.6652], ["O", 0.2115, 0.2453, 0.8398], ["O", 0.4562, 0.5723, 0.1102], ["O", 0.0526, 0.643, 0.9675], ["O", 0.9244, 0.5544, 0.2241], ["O", 0.9765, 0.0822, 0.8466], ["O", 0.5474, 0.8521, 0.8446], ["O", 0.871, 0.2246, 0.9871], ["O", 0.2071, 0.687, 0.5141], ["Si", 0.5348, 0.6766, 0.1491], ["La", 0.2653, 0.0752, 0.3685], ["O", 0.9702, 0.8095, 0.1283], ["O", 0.8421, 0.6647, 0.0201], ["O", 0.7662, 0.4513, 0.0712], ["O", 0.7454, 0.8979, 0.1745], ["O", 0.224, 0.7981, 0.0571], ["Si", 0.7324, 0.5818, 0.0485], ["O", 0.7209, 0.788, 0.4272], ["La", 0.3985, 0.1442, 0.0573], ["O", 0.6745, 0.141, 0.3824], ["Si", 0.5521, 0.0773, 0.373], ["O", 0.0035, 0.5341, 0.6626], ["O", 0.4627, 0.1499, 0.8655], ["Si", 0.3969, 0.5497, 0.7372], ["O", 0.9257, 0.897, 0.4335], ["O", 0.5538, 0.0311, 0.2375], ["O", 0.071, 0.2975, 0.2539], ["O", 0.0901, 0.474, 0.3814], ["Si", 0.2423, 0.8969, 0.967], ["O", 0.6707, 0.6402, 0.1625], ["O", 0.3805, 0.9328, 0.9753], ["La", 0.8468, 0.7484, 0.2809], ["O", 0.0778, 0.0685, 0.4686], ["Si", 0.6432, 0.4285, 0.704], ["O", 0.8394, 0.6411, 0.5473], ["O", 0.1886, 0.0231, 0.9762], ["O", 0.499, 0.7367, 0.2672], ["O", 0.8815, 0.1235, 0.5534], ["O", 0.0385, 0.095, 0.1766], ["Si", 0.4632, 0.1243, 0.7267], ["La", 0.7545, 0.9879, 0.5162], ["Si", 0.0439, 0.9317, 0.4908], ["La", 0.9769, 0.4474, 0.0298], ["O", 0.0088, 0.2904, 0.4709], ["La", 0.4897, 0.8802, 0.6423], ["O", 0.4096, 0.7683, 0.471], ["O", 0.7368, 0.1112, 0.1268], ["O", 0.2245, 0.2864, 0.4242], ["O", 0.3779, 0.5391, 0.4669], ["O", 0.0719, 0.9025, 0.6229], ["Si", 0.0513, 0.5529, 0.2737], ["La", 0.0656, 0.7449, 0.7513], ["O", 0.433, 0.2334, 0.6522], ["O", 0.6255, 0.3837, 0.5728], ["Si", 0.5077, 0.8821, 0.9708], ["O", 0.5503, 0.9762, 0.4671], ["O", 0.2095, 0.8527, 0.8376]]}, "structure_after_r2scan": {"lattice_angstrom": [[12.192, -0.046, -0.218], [-0.046, 11.584, -0.124], [-0.218, -0.124, 11.506]], "sites_fractional": [["O", 0.5217, 0.5063, 0.7295], ["O", 0.9775, 0.3333, 0.8333], ["O", 0.5566, 0.3933, 0.3545], ["Si", 0.6484, 0.4498, 0.4452], ["O", 0.332, 0.338, 0.0163], ["Si", 0.1279, 0.198, 0.1577], ["Si", 0.3481, 0.6557, 0.5251], ["O", 0.0686, 0.6807, 0.3326], ["Si", 0.9577, 0.7385, 0.0197], ["O", 0.5718, 0.0678, 0.7212], ["O", 0.3868, 0.6735, 0.6633], ["O", 0.7544, 0.4965, 0.7029], ["O", 0.6367, 0.3436, 0.8122], ["O", 0.8176, 0.1654, 0.7731], ["O", 0.6279, 0.587, 0.4768], ["Si", 0.1786, 0.741, 0.3867], ["La", 0.1795, 0.0599, 0.7697], ["Si", 0.9196, 0.2162, 0.8643], ["O", 0.6523, 0.5946, 0.939], ["Si", 0.2137, 0.3286, 0.95], ["O", 0.2784, 0.7221, 0.2984], ["La", 0.6591, 0.1666, 0.912], ["La", 0.4119, 0.3481, 0.4896], ["Si", 0.3948, 0.795, 0.3293], ["O", 0.0715, 0.1888, 0.6554], ["O", 0.6602, 0.7654, 0.6334], ["O", 0.2539, 0.1688, 0.195], ["O", 0.3026, 0.4649, 0.6746], ["La", 0.6959, 0.3011, 0.2371], ["O", 0.1214, 0.2709, 0.0369], ["O", 0.3597, 0.034, 0.6943], ["O", 0.5339, 0.7735, 0.0574], ["La", 0.1207, 0.3873, 0.6991], ["O", 0.4425, 0.1548, 0.381], ["O", 0.7625, 0.4198, 0.39], ["O", 0.3701, 0.9259, 0.3044], ["Si", 0.8537, 0.0273, 0.7937], ["O", 0.1351, 0.5196, 0.1662], ["La", 0.5072, 0.4328, 0.9565], ["O", 0.1605, 0.4534, 0.9206], ["O", 0.1519, 0.8773, 0.4083], ["La", 0.7336, 0.7753, 0.8401], ["O", 0.844, 0.9319, 0.6942], ["O", 0.8708, 0.6739, 0.7642], ["O", 0.3727, 0.5711, 0.8731], ["Si", 0.7046, 0.6957, 0.5199], ["Si", 0.1118, 0.3333, 0.3828], ["La", 0.2573, 0.6086, 0.0445], ["La", 0.9059, 0.0063, 0.0755], ["O", 0.5849, 0.9853, 0.0254], ["O", 0.7771, 0.9882, 0.8991], ["O", 0.9405, 0.8342, 0.9191], ["Si", 0.005, 0.1698, 0.5331], ["O", 0.5614, 0.2703, 0.0699], ["Si", 0.6587, 0.9993, 0.1531], ["Si", 0.8609, 0.5717, 0.6653], ["O", 0.2136, 0.2525, 0.8318], ["O", 0.4573, 0.5689, 0.1092], ["O", 0.0425, 0.6435, 0.9744], ["O", 0.9359, 0.5418, 0.2271], ["O", 0.9756, 0.0779, 0.8539], ["O", 0.5499, 0.8417, 0.8419], ["O", 0.8753, 0.225, 0.9935], ["O", 0.2158, 0.6882, 0.5124], ["Si", 0.5373, 0.6723, 0.1526], ["La", 0.2661, 0.0715, 0.3689], ["O", 0.9685, 0.8112, 0.1404], ["O", 0.8369, 0.6671, 0.0323], ["O", 0.771, 0.4487, 0.0741], ["O", 0.7455, 0.8985, 0.1799], ["O", 0.2342, 0.8023, 0.0596], ["Si", 0.7317, 0.5777, 0.0508], ["O", 0.7234, 0.7863, 0.4183], ["La", 0.402, 0.1435, 0.0637], ["O", 0.67, 0.1438, 0.3827], ["Si", 0.5524, 0.0771, 0.3736], ["O", 0.9862, 0.5291, 0.664], ["O", 0.4548, 0.1668, 0.8727], ["Si", 0.3919, 0.5507, 0.737], ["O", 0.9329, 0.8893, 0.4249], ["O", 0.5551, 0.0256, 0.2353], ["O", 0.0775, 0.292, 0.2505], ["O", 0.1041, 0.4725, 0.3858], ["Si", 0.2527, 0.8994, 0.9672], ["O", 0.6679, 0.6322, 0.1673], ["O", 0.3887, 0.9223, 0.9663], ["La", 0.8537, 0.7365, 0.2841], ["O", 0.077, 0.0685, 0.4627], ["Si", 0.6348, 0.4299, 0.7049], ["O", 0.8274, 0.6386, 0.545], ["O", 0.2202, 0.0348, 0.9769], ["O", 0.4972, 0.7337, 0.271], ["O", 0.8832, 0.1266, 0.5338], ["O", 0.0524, 0.0865, 0.1647], ["Si", 0.4539, 0.1354, 0.7321], ["La", 0.7617, 0.9846, 0.5024], ["Si", 0.0479, 0.9298, 0.4841], ["La", 0.9775, 0.4426, 0.031], ["O", 0.0173, 0.2933, 0.4697], ["La", 0.4939, 0.8876, 0.6439], ["O", 0.4081, 0.7735, 0.472], ["O", 0.7338, 0.1119, 0.1291], ["O", 0.226, 0.2803, 0.4301], ["O", 0.3805, 0.542, 0.4611], ["O", 0.0729, 0.9034, 0.6198], ["Si", 0.0606, 0.5479, 0.2756], ["La", 0.0465, 0.7549, 0.7569], ["O", 0.4318, 0.2441, 0.653], ["O", 0.6173, 0.3847, 0.5698], ["Si", 0.5116, 0.8753, 0.9691], ["O", 0.5586, 0.9772, 0.4709], ["O", 0.1992, 0.8561, 0.8398]]}, "run_times": ["r²SCAN and HSE06 on the channel's crystal in our DFT code (8 atoms): 8 s on 16 vCPUs (Intel Xeon).", "melt, quench and vibrations of the glass with PET-MAD, 6 runs (112 atoms): 1,949 to 2,708 s each on 4 vCPUs (AMD EPYC).", "r²SCAN relaxation of the glass in our DFT code, 6 runs (112 atoms): 209 to 543 s each on 16 vCPUs (AMD EPYC).", "levels of the glass in our DFT code, once with HSE06 and twice with dielectric-dependent PBE0, 6 runs (112 atoms): 307 to 638 s each on 16 vCPUs (AMD EPYC).", "melt and quench of the insulator on the channel with PET-MAD, 10 runs (278 atoms): 649 to 1,363 s each on 16 vCPUs (AMD EPYC, Intel Xeon).", "r²SCAN relaxation of the stack in our DFT code, 10 runs (374 atoms): 213 to 959 s each on 16 vCPUs (AMD EPYC, Intel Xeon)."]}